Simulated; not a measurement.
{"formula": "CrTaSe5", "space_group": "P2_1/m", "property": "magnetic ground state among collinear orders", "method": {"name": "r²SCAN+rVV10", "program": "dft", "known_error": "On metals of V to Ni other than oxides and halides in our tests, it told rightly whether a magnet has a net moment or is an antiferromagnet in 82 of 96, made strong magnets' net moments 14% too large on average, and gave moments to 13 of 22 that have no magnetic order. Its competing phases and elements may have used any of our builds. Put on one zero, their energies agreed within 0.13 meV per atom in nine of ten, but about one magnetic run in fifty ended in another state."}, "notes": ["The moments are spins alone, and a site's is that within a sphere whose radius is about 0.4 of its atom's shortest bond.", "A label such as Se2 counts that element's sites, in the structure's order.", "The values with spin–orbit coupling rest on a further run, with no atom moved and the spins started along c. All the others leave it out.", "The polarisation is averaged over about 0.1 eV.", "Moments that are too large can reverse the polarisation's sign, as they do in iron.", "In our tests, without rVV10, r²SCAN made most magnetic metals' net moments too large, a few by over half. A weak moment can be several times too large, and even a large one may not be real.", "Without a U, r²SCAN+rVV10 can turn an insulating sulfide or selenide with moments into a metal, as r²SCAN did GaV₄S₈ in our tests, though most such metals had no gap in HSE06 either."], "caution": "Some of these results are doubtful; see the notes after them.", "structure": {"cell": {"a": 9.144, "b": 3.545, "c": 10.444, "beta": 116.87}, "sites": [["Cr", "2e", 0.0747, 0.25, 0.3951], ["Ta", "2e", 0.7639, 0.25, 0.8618], ["Se", "2e", 0.0212, 0.25, 0.1346], ["Se", "2e", 0.1384, 0.25, 0.652], ["Se", "2e", 0.3317, 0.25, 0.0012], ["Se", "2e", 0.4744, 0.25, 0.2584], ["Se", "2e", 0.7193, 0.25, 0.5861]], "relaxed_in": "r²SCAN+rVV10", "starting_structure": "a calculated one, made by putting other elements into a structure from the Materials Project or the Crystallography Open Database and relaxing it with the learned potential PET-OMat"}, "values": {"magnetic_order": "ferromagnetic", "kind_of_order_is_decided_in_this_method": false, "net_moment_μB_per_formula_unit": 2.84, "magnetisation_T": 0.22, "site_moments_μB": {"Cr": 2.82, "Ta": 0.04, "Se2": -0.13, "Se5": -0.11}, "spin_polarisation_at_fermi_level_percent": 34, "with_spin_orbit": {"sizes_of_spin_moments_μB": {"Cr": 2.82}, "net_spin_moment_μB_per_formula_unit": 2.84}, "without_it_on_the_same_k_points": {"sizes_of_spin_moments_μB": {"Cr": 2.82}, "net_spin_moment_μB_per_formula_unit": 2.83}, "list_of_orders": [{"order": "spins opposed in none of the Cr–Cr pairs at 3.54 Å, none at 7.28 Å and all at 7.93 Å", "energy_meV_per_magnetic_atom": -2.0}, {"order": "parallel spins", "energy_meV_per_magnetic_atom": 0}, {"order": "spins opposed in none of the Cr–Cr pairs at 3.54 Å, all at 7.28 Å and none at 7.93 Å", "energy_meV_per_magnetic_atom": 4.5}, {"order": "spins opposed in none of the Cr–Cr pairs at 3.54 Å, all at 7.28 Å and all at 7.93 Å", "energy_meV_per_magnetic_atom": 5.0}]}, "ground_state": {"method": "r²SCAN+rVV10", "program": "dft", "energy_above_hull_meV_per_atom": 0}, "notes_on_the_results": {"notes": ["By their coarse meshes of k-points, the list's energies can be several meV off.", "The magnetic order is undecided, since the lowest states are too close to rank with confidence. One of them has opposed spins and no net moment, and the values are for another.", "This is the lowest state found from 11 collinear starts. The list's distances and energies, per Cr, are from rougher runs with fewer k-points, on the structure relaxed from parallel spins. With the two compared states relaxed and with the full k-points, the best other state lies 1.6 meV per Cr higher. The list leaves out further states, from +14.2 up."]}}